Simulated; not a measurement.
{"formula": "Ba2CaCuGa2F14", "space_group": "C2/c", "property": "lattice thermal conductivity", "of": {"temperature_K": 600}, "method": {"name": "the phonons' Boltzmann equation with three-phonon, four-phonon and isotope scattering but none by spins, and wave-like tunnelling between branches, on forces from r²SCAN", "program": "The DFT code, phono3py 4.13 and FourPhonon 1.3, with our own scripts for the force constants", "known_error": "In our tests near 300 K, some in PBEsol, crystals that were too anharmonic for this method or had imaginary modes came out at 0.3 to 4 times the measured value."}, "notes": ["The crystal is taken as perfectly ordered, and any mixing of its elements on one kind of site, as in a solid solution, would usually lower the conductivity, and greatly if their masses differ widely.", "The forces are those of the ferromagnetic state that was calculated, at 0 K. Heat that the spins carry is left out, and so is their scattering of phonons. That scattering would lower the lattice's part, above all where the spins are disordered. In our test at 300 K, MnF₂, MnO and MnTe, and NiO and Fe₂O₃ with a U, came out at 0.7 to 1.4 times their measured conductivities, but Cr₂O₃ at 3.4 times.", "Wavevectors q are in the reciprocal axes of the conventional cell.", "The remaining notes are on the crystal's structure and ground state.", "r²SCAN can choose the wrong magnetic order, or give one to a crystal that really has none."], "caution": "Some of these results are doubtful; see the notes after them.", "values": {"conductivity_W_per_m_K": null}, "structure": {"cell": {"a": 13.759, "b": 5.327, "c": 14.685, "beta": 91.78}, "sites": [["Ba", "8f", 0.1908, 0.4356, 0.1206], ["Ca", "4e", 0, 0.9189, 0.25], ["Cu", "4a", 0, 0, 0], ["Ga", "8f", 0.1203, 0.4767, 0.3758], ["F", "8f", 0.0073, 0.4335, 0.6548], ["F", "8f", 0.0552, 0.059, 0.1158], ["F", "8f", 0.0846, 0.2933, 0.481], ["F", "8f", 0.1221, 0.2043, 0.2945], ["F", "8f", 0.1336, 0.2338, 0.9529], ["F", "8f", 0.1583, 0.3042, 0.7778], ["F", "8f", 0.2492, 0.0822, 0.5933]], "relaxed_in": "r²SCAN", "starting_structure": "a calculated one from the Materials Project"}, "ground_state": {"method": "r²SCAN", "program": "dft", "energy_above_hull_meV_per_atom": 0, "magnetic_order": "ferromagnetic", "kind_of_order_is_decided_in_this_method": false}, "notes_on_the_results": {"notes": ["The conductivity isn't settled, since at 600 K the calculated widths of its phonons are on average 9.6% of their frequencies, and we trust this perturbation theory only up to 8%. The fitted force constants give no imaginary phonon.", "The solution itself came to 0.92 W/(m K), as a mean over directions. That and the figures below may be far off, and count as no values. In our tests, crystals that were too anharmonic mostly came out at 0.4 to 0.9 times their measured conductivities, but CuI at 4 times. The force constants were fitted to the forces in 70 randomly displaced supercells, with Born charges found by perturbation theory with PBEsol+U, on the crystal as relaxed in that, with a U of 7 eV on Cu.", "By direction, the solution came to 0.80 W/(m K) along a, 1.03 along b and 0.93 along c.", "The heat capacity is 2.95 MJ/(m³ K). In displacements as large as classical thermal motion's, the cubic forces are 29% of the harmonic ones. The strongest bonds set that figure, which says little of a loosely held atom. Over all the modes, most of which carry little heat, the phonons' widths are on average 9.6% of their frequencies. Four-phonon collisions make 22% of the scattering of those that carry the heat.", "Half of the heat is carried by phonons below 41 cm⁻¹, and nine tenths below 211, in a spectrum that reaches 578. Half is carried by free paths of over 5.5 nm, in modes that hold 0.43% of the heat capacity. Half is carried by phonons that are faster than 2.1 km/s, and half by those that live longer than 2.4 ps. These medians follow whichever modes still carry the heat, so more scattering can raise them.", "By frequency, in steps of 50 cm⁻¹ from zero, the shares of the heat are 64, 19, 4, 2, 2, 2 and 2%, with 5% above 350. By branch, counted from the lowest at each wavevector, the first 6 carry 27, 26, 11, 5, 6 and 1%, and the other 114 together 24%.", "These are the 8 modes with the largest shares of the heat on this mesh of 126 wavevectors, each with its number of equivalent wavevectors, its frequency, speed and lifetime, and their joint share: branch 1 at q = (1/3, 0, 0), ×2, 18 cm⁻¹, 2.3 km/s, 13 ps, 4.3%; branch 1 at q = (0, 0, 1/3), ×2, 17 cm⁻¹, 2.3 km/s, 12 ps, 3.7%; branch 3 at q = (0, 1/7, 0), ×2, 41 cm⁻¹, 4.3 km/s, 2.6 ps, 3.6%; branch 2 at q = (0, 1/7, 1/3), ×4, 32 cm⁻¹, 2.5 km/s, 4.6 ps, 3.5%; branch 2 at q = (0, 0, 1/3), ×2, 19 cm⁻¹, 2.4 km/s, 9.0 ps, 3.3%; branch 1 at q = (0, 1/7, 0), ×2, 22 cm⁻¹, 2.4 km/s, 7.0 ps, 3.1%; branch 2 at q = (1/3, 1/7, 0), ×4, 28 cm⁻¹, 2.3 km/s, 5.0 ps, 3.0%; branch 1 at q = (1/3, 1/7, 0), ×4, 27 cm⁻¹, 2.0 km/s, 6.0 ps, 2.9%. The modes nearest Γ also stand for the longer waves that the mesh misses, so their shares, and those of the lowest frequencies, depend on the mesh. The four-phonon rates are sampled at random, so the lifetime and share of a mode that is scattered mostly that way can be far off.", "It would be 11% higher without four-phonon scattering, the same with one isotope of each element, and the same by relaxation times, which treat every collision as resisting the flow. Tunnelling between modes gives 63% of it, or 0.58 W/(m K), which is left out of the shares of the heat above. Our own correction for the longest sound waves, which phono3py's mesh samples poorly, gives 7% of the conductivity. In grains of 100 nm, whose walls scatter every phonon, it is 0.89 W/(m K), or 97% as much. That includes 0.58 W/(m K) of tunnelling, which was calculated again with the walls' scattering added to the modes' widths. Of the heat in those grains, tunnelling aside, half is carried below 43 cm⁻¹ and nine tenths below 237, and the lowest three branches carry 61%. With tunnelling, the conductivity within such a grain is 0.77 W/(m K) along a, 1.00 along b and 0.90 along c. Tunnelling isn't calculated again for the mean values without four-phonon scattering and with one isotope of each element, but is held at 0.58 W/(m K).", "By the fitted force constants, the lowest optical mode at Γ is 44 cm⁻¹, moving the atoms mostly along a, with 38% of its kinetic energy on F, 34% on Ba, 15% on Cu and 13% on Ga; and the lowest mode of the waves that double the cell, at q = (0, 0, 1/2), is 26 cm⁻¹, moving the atoms mostly along a, with 35% of its kinetic energy on Ba, 35% on F and 17% on Ga. Under 40 cm⁻¹ the fit can be off by tens of cm⁻¹, and can hide a weak instability. A mode can be low because its atoms are heavy, so these shares needn't show which atom is held most loosely.", "At 600 K its phonons are strongly damped. Heat then also shifts their frequencies, which is left out, and can change the value by a third or more.", "A separate calculation of its harmonic spectrum, by frozen waves, found no imaginary mode at its own wavevectors.", "The remaining notes are on the crystal's structure and ground state.", "The magnetic order is undecided, since the lowest states are too close to rank with confidence.", "Without a U, the gap in r²SCAN of a compound with moments on an open d shell can be several times too narrow."]}, "run_times": {"this_property": ["Drawing of randomly displaced supercells: 5 s on 4 vCPUs (AMD EPYC).", "r²SCAN single point, 74 runs (spin-polarised): from 19 s (120 atoms, 3 k-points) to 4.0 min (200 atoms, 6 k-points) on 16 vCPUs, summing to 99 min.", "PBEsol+U single point, 3 runs (40 atoms, spin-polarised): from 12 s (24 k-points) to 56 s (80 k-points) on 16 vCPUs, summing to 82 s.", "PBEsol+U search for the lowest filling of the orbitals (40 atoms, 9 k-points, spin-polarised, light settings): 3.0 min on 4 vCPUs (AMD EPYC).", "PBEsol+U relaxation (40 atoms, 24 k-points, spin-polarised, 5 steps): 23 s on 16 vCPUs (AMD EPYC).", "PBEsol+U single point with band energies, 2 runs (40 atoms, 80 k-points, spin-polarised): 32 s (bands at 21 k-points) and 2.1 min (bands at 53 k-points) on 16 vCPUs.", "PBEsol+U DFPT permittivity and Born charges with their ground state (40 atoms, 24 k-points, further k-points of its own for the field's response, spin-polarised): 79 s on 16 vCPUs (AMD EPYC).", "phono3py and FourPhonon, phonon Boltzmann transport with three-phonon scattering and randomly sampled four-phonon processes, after a fit of force constants to given forces (40 atoms, 126 three-phonon q-points): 15 min on 16 vCPUs (AMD EPYC).", "Together these used 32 vCPU-hours."]}}